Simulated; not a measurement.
{"formula": "Na2PbThSe4", "space_group": "P2/m", "property": "band gap", "method": {"name": "HSE06, without phonons or spin–orbit coupling, but for the values that name the coupling", "program": "dft", "known_error": "In our tests on 150 semiconductors to which it gave 1 to 4 eV, HSE06 missed the measured gap by 0.3 eV on average, and was up to about 1 eV too narrow in ionic ones."}, "notes": ["The change that spin–orbit coupling makes to the gap is from HSE06 made self-consistent with it.", "Coordinates of k are in the reciprocal axes of the conventional cell."], "values": {"band_gap_eV": 2.04, "gap_type": "indirect", "valence_top_at": "zone-boundary point k = (0, 0, 0.5)", "conduction_bottom_at": "Γ", "least_direct_gap_eV": 2.32, "least_direct_gap_at": "zone-boundary point k = (0.5, 0, −0.5)", "band_gap_with_spin_orbit_eV": 2.0, "least_direct_gap_with_spin_orbit_eV": 2.28}, "structure": {"cell": {"a": 7.249, "b": 4.296, "c": 7.488, "beta": 109.42}, "sites": [["Na", "1a", 0, 0, 0], ["Na", "1f", 0, 0.5, 0.5], ["Pb", "1e", 0.5, 0.5, 0], ["Th", "1g", 0.5, 0, 0.5], ["Se", "2m", 0.2571, 0, 0.736], ["Se", "2n", 0.2603, 0.5, 0.2653]], "relaxed_in": "r²SCAN+rVV10", "starting_structure": "a calculated one from the Alexandria database"}, "ground_state": {"method": "r²SCAN+rVV10", "program": "dft", "energy_above_hull_meV_per_atom": 17, "band_gap_eV": 1.78, "band_gap_with_spin_orbit_eV": 1.75, "magnetic_order": "none"}, "run_times": {"this_property": ["HSE06 single point with band energies, 2 runs (8 atoms): 11 s (16 k-points, bands at 1 k-point) and 23 s (48 k-points, bands at 4 k-points) on 16 vCPUs (Intel Xeon).", "HSE06+SOC single point with band energies (8 atoms, 16 k-points, bands at 1 k-point): 1.7 min on 16 vCPUs (Intel Xeon).", "Together these used 37 vCPU-minutes."]}}